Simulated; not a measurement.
{"property": "core-level binding energies and their shifts (XPS)", "surface": "α-cristobalite SiO₂(101) with 4.9 single silanols per nm²", "species": "MeNH2 (methylamine), adsorbed whole. No atom of it is within bonding distance of the surface. It donates 1 hydrogen bond and accepts 1 hydrogen bond.", "structure_from": "r²SCAN+rVV10 in our DFT code relaxed it, after a search with a learned potential. It's the lowest structure found in which the adsorbate stays whole, and its reactions, which may lead lower, weren't searched for. In that functional it lies at -0.89 eV from the clean slab and the free adsorbate.", "series": ["Core levels after adsorption of ammonia and the methylamines on α-cristobalite SiO₂(101) with 4.9 single silanols per nm², changing the number of methyl groups", "Core levels after adsorption of ammonia and the primary amines, RNH2, on α-cristobalite SiO₂(101) with 4.9 single silanols per nm², changing the group R", "Core levels after adsorption of MeNH2 on hydroxylated crystalline oxides, changing the oxide", "Core levels after adsorption of MeNH2 on hydroxylated SiO₂, changing its form and face", "Core levels after adsorption of MeNH2 on the metals, nitrides and oxides that meet in selective deposition, changing the surface"], "slab": "The slab was cut from the bulk crystal, with two sheets of tetrahedra. Its lowest layers are held at the bulk's places, and their cut bonds are capped with H. Its top was annealed with the learned potential PET-MAD-S 1.6, and r²SCAN+rVV10 then chose among several forms. Here its cell has 64 O, 32 Si, 21 H, C and N in all, on 1.63 nm², which makes 0.61 of the added species per nm².", "definition": "A binding energy is the energy that takes one electron out of that atom's core shell, with the other electrons relaxed and the nuclei held, as in the main line of an X-ray photoelectron spectrum (XPS). It counts from the clean face's vacuum level, with the substrate's own lines held where they are on the clean face, as spectra are aligned in practice. A measured spectrum counts from the sample's Fermi level, and so lies several eV lower, so it's the distances between the lines here, the substrate's included, that compare with one. A shift is this line less the other, so that a positive one is a higher binding energy. Its initial-state part is the change in the depth of the shell's Kohn–Sham level without a hole, and its final-state part is the rest, which is negative where the hole is better screened. Satellites, multiplets and vibrations are left out.", "method": "Plane-wave PAW DFT in VASP 6.6.1, in r²SCAN, HSE06 and PBEsol, all on that one structure, with a cutoff of 450 eV, real-space projectors, Gaussian smearing of 0.05 eV, the Γ point, and the Coulomb kernel cut off across the vacuum. The PAW files are O, Si_GW, H, C and N_GW. Each energy is the difference of two self-consistent total energies, with and without the hole (ΔSCF). The hole is spherical and has no spin, and the rest of the core is frozen. The runs have no spin. The electron leaves the slab. Our own classical correction turns the thin slab, with a hole in every cell, into a thick solid with one hole. It treats the hole as a charge in a layered dielectric (after Komsa and Pasquarello, Phys. Rev. Lett. 110, 095505, 2013), whose permittivity is the slab's own answer to a field in r²SCAN. With a hole the bands' fillings are held, with few or no empty bands, so VASP's warnings of too few bands and of their order are expected. The energy is minimised until a step gains under 3 meV, or for at most 16 steps (twice, if those still gain over 30), in PBEsol from the ground state's orbitals, and then in each other functional from the last one's. That aims at the state which grows out of the ground state, though where the hole pulls an empty level down, electrons can drift into it. Charges are Bader's, from critic2, and count the hole's own. They're only a rough guide to a shift, since a hole makes its atom's basin swell, and the border between two atoms of one element moves easily. So a species' gain of Bader electrons overstates what the hole draws from the slab, most of all where its atom is bonded to the surface. A bond here is a distance within about 0.4 Å of the sum of two covalent radii.", "scale": "The calculation gives only differences, so each functional is made to match one measured line of each element, which no shift depends on: N 1s at 405.52 eV in NH3 gas (as given by Jana and Herbert, 2023); C 1s at 290.84 eV in CH4 gas (as given by Wang and Chong, 2025); O 1s at 539.9 eV in H2O gas (as given by Ozaki et al., 2016); Si 2p3/2 at 107.1 eV in SiH4 gas (our estimate from the 107.3 eV that Ozaki et al., 2016 give for Si 2p, which we take for the doublet's centre).", "known_errors": "Our lab check was on OH, water and small molecules on oxides, half of them on TiO₂. r²SCAN missed 14 measured shifts between two lines of one element in one sample by 0.30 eV on average, or 11% of their mean size (HSE06 by 0.31 eV and PBEsol by 0.29 eV), and by 1.1 at most, and had the right sign in 14 of the 14 of 0.2 eV or more. It missed 4 distances between lines of unlike elements by 0.34 eV on average, or 0.16% (HSE06 by 0.26 eV and PBEsol by 0.53 eV), and by 0.5 at most. That met our own marks. It had no case like this one, with such a species on this sort of substrate, so these values' errors may be larger. On the molecules by which we chose the PAW files, r²SCAN's shifts differed on average from those of all-electron PySCF, whose whole core relaxes, by 0.04 eV for N (1%; 8 molecules; 0.02 eV in the final-state part alone), 0.05 eV for C (1%; 10 molecules; 0.03 eV in the final-state part alone), 0.03 eV for O (2%; 8 molecules; 0.05 eV in the final-state part alone) and 0.18 eV for Si (7%; 6 molecules; 0.11 eV in the final-state part alone). In tests on a few insulators and semiconductors, a line moved by 0.03 eV on average and 0.16 at most with the holes twice as far apart, at the same coverage (21 holes, in PBEsol); by 0.03 eV on average and 0.10 at most with a thicker slab (9 holes, in PBEsol); by 0.01 eV on average and 0.08 at most with a finer k-mesh (15 holes, in PBEsol); by 0.03 eV on average and 0.13 at most with a cutoff of 600 eV and exact projectors (9 holes, in r²SCAN). Between our thin slabs of one compound, the distance of the substrate's own lines from each other varies by up to about 0.4 eV (0.7 in SrTiO₃). No shift of a surface species from a free molecule was checked against measurements, and such a one also has the error of the face's vacuum level. The lines are for this coverage, and include the field of the species in the other cells. In three PBEsol tests outside metals, a quarter of the coverage moved a line by 0.14 to 0.37 eV, or 14 to 27% of the species' change to the vacuum level. A line also depends on its structure: bonds 0.02 Å shorter moved one molecule's Hf 4f by 0.22 eV.", "substrate": {"about": "Its own lines are of a hole on one atom near the clean slab's middle, which is only 4 Å under its outermost atoms, moved by their initial-state shifts to the mean of that element's atoms there.", "binding_energy_eV": {"Si 2p3/2": {"r²SCAN": 108.64, "HSE06": 108.69, "PBEsol": 108.4}, "O 1s": {"r²SCAN": 537.97, "HSE06": 537.95, "PBEsol": 537.94}}, "electronic_permittivity_in_the_slab's_middle_in_r²SCAN": 2.2, "change_of_the_vacuum_level_from_the_clean_face's_in_r²SCAN_eV": -0.41}, "lines": [{"line": "N 1s", "atom": "N1", "which_is": "N in MeNH2 (which has no bond to the surface), bonded to 2 H and C", "atoms_like_it_with_itself": 1, "bond_lengths_ang": {"H": [1.01, 1.02], "C": [1.47]}, "hydrogen_bonds": ["accepted from O, 1.52 Å from the H", "donated to O, 2.24 Å from the H"], "height_over_the_clean_face's_outermost_heavy_atom_ang": 1.4, "binding_energy_eV": {"r²SCAN": 405.57, "HSE06": 405.59, "PBEsol": 405.59}, "shifts": [{"from": "free MeNH2's N bonded to 2 H and C", "eV": {"r²SCAN": 0.47, "HSE06": 0.48, "PBEsol": 0.44}, "initial-state_part_in_r²SCAN_eV": 1.54, "final-state_part_in_r²SCAN_eV": -1.07}], "in_r²SCAN": {"bader_charge_without_and_with_the_hole_e": [-1.2, -1.2], "species'_gain_of_bader_electrons_with_the_hole": 0.14, "correction_for_the_hole's_images_already_included_eV": 2.2}}, {"line": "C 1s", "atom": "C2", "which_is": "C in MeNH2 (which has no bond to the surface), bonded to 3 H and N", "atoms_like_it_with_itself": 1, "bond_lengths_ang": {"H": [1.09, 1.09, 1.09], "N": [1.47]}, "height_over_the_clean_face's_outermost_heavy_atom_ang": 1.3, "binding_energy_eV": {"r²SCAN": 291.58, "HSE06": 291.58, "PBEsol": 291.52}, "shifts": [{"from": "free MeNH2's C bonded to 3 H and N", "eV": {"r²SCAN": -0.03, "HSE06": -0.04, "PBEsol": -0.09}, "initial-state_part_in_r²SCAN_eV": 0.83, "final-state_part_in_r²SCAN_eV": -0.86}], "in_r²SCAN": {"bader_charge_without_and_with_the_hole_e": [0.28, -0.76], "species'_gain_of_bader_electrons_with_the_hole": 0.08, "correction_for_the_hole's_images_already_included_eV": 2.2}}], "agreement_of_the_functionals": {"shifts_whose_sign_they_agree_on": 1, "shifts_whose_sign_they_disagree_on": 0, "other_shifts_within_0.1_eV_of_zero_in_one_or_more": 1, "their_mean_span": "0.05 eV, or 19% of the shifts' mean size"}, "structure": {"about": "In Å, with z along the outward normal. The atoms with lines are numbered, and the rest of the species and the slab's nearest atoms follow.", "cell_ang": [[12.857, 0.0, 0.0], [-2.052, 12.692, 0.0], [0.0, 0.0, 21.0]], "atoms": ["N1 0.00 0.00 0.00", "C2 1.13 0.94 -0.08", "H 1.36 1.13 -1.13", "H 0.85 1.88 0.38", "H 2.04 0.56 0.40", "H -0.25 -0.16 0.97", "H 0.28 -0.90 -0.38", "H -1.18 0.56 -0.79", "O 1.90 -2.13 -1.31", "O -1.98 0.93 -1.37", "H -2.03 -1.51 -1.58", "O 0.73 -0.62 -3.13", "H 1.75 -3.08 -1.28", "O -1.72 -2.42 -1.69", "O -0.42 2.71 -2.69", "O 2.10 2.90 -3.38", "O 3.32 -0.43 -2.72", "Si 2.07 -1.46 -2.78", "Si -1.68 1.69 -2.76", "Si 0.62 3.51 -3.64"]}, "run_times": ["the ground state of a slab in VASP, in PBEsol and then r²SCAN and then HSE06, with its answer to a field (119 atoms): 1,040 s on 16 vCPUs (Intel Xeon).", "a core hole of a slab in VASP, in PBEsol and then r²SCAN and then HSE06, 2 runs (119 atoms): 536 to 723 s each on 16 vCPUs (AMD EPYC, Intel Xeon)."]}